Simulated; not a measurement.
{"formula": "SrCa3Cu", "space_group": "P2_1/m", "property": "electric field gradients and quadrupole couplings", "method": {"name": "r²SCAN", "program": "dft", "known_error": "In our tests on 74 crystals, 83 quadrupole couplings of various elements lay typically 10% from the measured ones, and within 25% four times in five, though small ones can be far off."}, "notes": ["The gradients are for atoms at rest. Vzz is the tensor's principal value of largest size. A coupling is the size of eQVzz/h, for the isotope's tabulated quadrupole moment Q (Stone, IAEA, INDC(NDS)-0833, 2021). A site's number counts its element's sites in the structure's order."], "caution": "Some of these results are doubtful; see the notes after them.", "structure": {"cell": {"a": 10.042, "b": 4.211, "c": 10.019, "beta": 113.76}, "sites": [["Sr", "2e", 0.1369, 0.25, 0.4121], ["Ca", "2e", 0.2374, 0.25, 0.8347], ["Ca", "2e", 0.5016, 0.25, 0.27], ["Ca", "2e", 0.8354, 0.25, 0.9076], ["Cu", "2e", 0.5553, 0.25, 0.98]], "relaxed_in": "r²SCAN", "starting_structure": "a calculated one from the Alexandria database"}, "values": {"sites": {"Sr": {"Vzz_1e21_V_per_m2": -1.52, "asymmetry": 0.3, "isotope": "87Sr", "quadrupole_coupling_size_MHz": 11.2, "highest_NQR_line_MHz": 1.86}, "Ca1": {"Vzz_1e21_V_per_m2": 1.69, "asymmetry": 0.62, "isotope": "43Ca", "quadrupole_coupling_size_MHz": 1.67, "highest_NQR_line_MHz": 0.343}, "Ca2": {"Vzz_1e21_V_per_m2": 0.98, "asymmetry": 0.78, "isotope": "43Ca", "quadrupole_coupling_size_MHz": 0.97, "highest_NQR_line_MHz": 0.194}, "Ca3": {"Vzz_1e21_V_per_m2": 1.32, "asymmetry": 0.72, "isotope": "43Ca", "quadrupole_coupling_size_MHz": 1.3, "highest_NQR_line_MHz": 0.264}, "Cu": {"Vzz_1e21_V_per_m2": 2.74, "asymmetry": 0.72, "Vzz_axis": "at 81° to its shortest bond (to Cu)", "isotope": "63Cu", "quadrupole_coupling_size_MHz": 14.6, "highest_NQR_line_MHz": 7.89}}}, "ground_state": {"method": "r²SCAN", "program": "dft", "energy_above_hull_meV_per_atom": 50, "magnetic_order": "none", "kind_of_order_is_decided_in_this_method": false}, "notes_on_the_results": {"notes": ["By Löwdin's projections, Cu's d orbitals hold 9.78 electrons, and dxy + dx²−y² − (dxz + dyz)/2 − dz² is 0.00, with z along the axis of Vzz. These counts move charge from anions to cations, so they compare only between sites with like neighbours, and to about 0.03 electron. A positive imbalance makes Vzz more positive, but uneven p orbitals, which aren't counted, often outweigh it.", "At Sr, Ca1, Ca2 and Ca3, a coarser mesh of k-points may change the gradient by up to a quarter, or by 0.04 × 10²¹ V/m² where it is small.", "The remaining notes are on the crystal's structure and ground state.", "A rougher run with a net moment of 1 μB held in the primitive cell lay 5.1 meV per atom lower, so a state with moments probably lies lower."]}, "run_times": {"this_property": ["r²SCAN single point with electric field gradients, 2 runs (10 atoms): 22 s (480 k-points) and 37 s (1,024 k-points) on 16 vCPUs (AMD EPYC).", "r²SCAN single point (10 atoms, 240 k-points): 21 s on 16 vCPUs (AMD EPYC).", "Together these used 21 vCPU-minutes."]}}